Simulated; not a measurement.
{"formula": "Cu2CdSiTe2S2", "space_group": "Fmm2", "property": "lattice thermal conductivity", "of": {"temperature_K": 300}, "method": {"name": "the phonons' Boltzmann equation with three-phonon, four-phonon and isotope scattering, and wave-like tunnelling between branches, on forces from r²SCAN", "program": "The DFT code, phono3py 4.13 and FourPhonon 1.3, with our own scripts for the force constants", "known_error": "In our test of r²SCAN near 300 K on 44 crystals that are bonded in three dimensions, it lay typically 13% above single crystals' measured values and 50% above polycrystals', and one in ten was off by a factor of 2."}, "notes": ["Te and S are ordered here on sites with like surroundings, over which a real sample may mix them at random. The conductivity is the ordered model's. Scattering by disorder is left out, so the disordered alloy's may be several times lower, above all where it mixes unlike masses.", "The conductivity is a mean over directions, for the perfect lattice as it is at 0 K, whether or not that survives to this temperature.", "The force constants were fitted to the forces in 178 randomly displaced supercells, with Born charges found by perturbation theory with r²SCAN.", "The strongest bonds set the cubic forces' share, which says little of a loosely held atom.", "The carriers' medians are weighted by the heat that each mode carries, and that of the free path needn't be the product of the other two. These medians follow whichever modes still carry the heat, so more scattering can raise them.", "Branches are counted from the lowest at each wavevector.", "The phonons' mesh has 1,260 wavevectors, and a listed mode's share of the heat is that of all its equivalent wavevectors together. The modes nearest Γ also stand for the longer waves that the mesh misses, so their shares, and those of the lowest frequencies, depend on the mesh. The four-phonon rates are sampled at random, so the lifetime and share of a mode that is scattered mostly that way can be far off.", "Tunnelling between branches is in the conductivity, and is left out of the shares of the heat and of the medians.", "Wavevectors q are in the reciprocal axes of the conventional cell.", "The values leave out spin–orbit coupling.", "The remaining notes are on the crystal's structure and ground state.", "r²SCAN puts Cu's and Ag's filled d levels too high, so such a compound's gap is typically 0.6 to 1.1 eV too narrow, and can close."], "values": {"conductivity_W_per_m_K": 2.4, "conductivity_by_axis_W_per_m_K": {"a": 2.6, "b": 2.6, "c": 1.9}, "isotopically_pure_conductivity_W_per_m_K": 2.4, "conductivity_in_100_nm_grains_W_per_m_K": 1.4, "conductivity_by_axis_within_one_100_nm_grain_W_per_m_K": {"a": 1.6, "b": 1.4, "c": 1.0}, "frequency_below_which_heat_is_carried_in_100_nm_grains_cm-1": {"50%": 37, "90%": 77}, "percent_of_heat_by_the_lowest_three_branches_in_100_nm_grains": 75, "lattice_thermal_diffusivity_mm2_per_s": 1.5, "isochoric_heat_capacity_MJ_per_m3_K": 1.65, "heat_carriers": {"median_free_path_nm": 67, "median_speed_km_per_s": 1.9, "median_lifetime_ps": 31, "percent_of_heat_capacity_that_carries_half_the_heat": 0.42}, "frequency_below_which_heat_is_carried_cm-1": {"50%": 29, "90%": 61}, "percent_of_heat_by_frequency_cm-1": {"0 to 10": 5, "10 to 20": 26, "20 to 30": 26, "30 to 40": 18, "40 to 50": 9, "50 to 60": 6, "60 to 70": 4, "70 to 80": 2, "80 to 90": 2, "over 90": 4}, "percent_of_heat_by_branch": {"1": 31, "2": 34, "3": 20, "4": 2, "5": 4, "6": 3, "7 to 24": 6}, "modes_that_carry_the_most_heat": [{"branch": 2, "at": "q = (0, 1/7, 0)", "equivalent_wavevectors": 2, "frequency_cm-1": 15, "speed_km_per_s": 2.5, "lifetime_ps": 180, "percent_of_heat": 3.5}, {"branch": 3, "at": "q = (0, 0, 1/5)", "equivalent_wavevectors": 2, "frequency_cm-1": 24, "speed_km_per_s": 3.8, "lifetime_ps": 72, "percent_of_heat": 3.3}, {"branch": 3, "at": "q = (0, 1/7, 0)", "equivalent_wavevectors": 2, "frequency_cm-1": 26, "speed_km_per_s": 4.2, "lifetime_ps": 50, "percent_of_heat": 2.7}, {"branch": 1, "at": "q = (1/9, 1/7, 0)", "equivalent_wavevectors": 4, "frequency_cm-1": 17, "speed_km_per_s": 2.3, "lifetime_ps": 100, "percent_of_heat": 2.6}, {"branch": 1, "at": "q = (1/9, 0, 0)", "equivalent_wavevectors": 2, "frequency_cm-1": 8, "speed_km_per_s": 1.7, "lifetime_ps": 440, "percent_of_heat": 2.6}, {"branch": 3, "at": "q = (1/9, 1/7, 0)", "equivalent_wavevectors": 4, "frequency_cm-1": 29, "speed_km_per_s": 3.7, "lifetime_ps": 37, "percent_of_heat": 2.5}, {"branch": 1, "at": "q = (1/9, 1/7, 1/5)", "equivalent_wavevectors": 8, "frequency_cm-1": 16, "speed_km_per_s": 1.7, "lifetime_ps": 93, "percent_of_heat": 2.4}, {"branch": 2, "at": "q = (1/9, 0, 0)", "equivalent_wavevectors": 2, "frequency_cm-1": 12, "speed_km_per_s": 2.6, "lifetime_ps": 150, "percent_of_heat": 2.1}], "heat_capacity_weighted_anharmonic_linewidth_percent_of_frequency": 3.5, "cubic_forces_at_classical_thermal_displacements_percent_of_harmonic": 21, "four_phonon_percent_of_heat_carrying_phonons_scattering": 15, "tunnelling_percent_of_conductivity": 4}, "structure": {"cell": {"a": 8.194, "b": 8.265, "c": 11.006}, "sites": [["Cu", "8b", 0.25, 0.25, 0], ["Cd", "4a", 0, 0, 0.2079], ["Si", "4a", 0, 0, 0.7114], ["Te", "8c", 0, 0.231, 0.859], ["S", "8d", 0.2143, 0, 0.5947]], "relaxed_in": "r²SCAN", "starting_structure": "a calculated one from the Open Quantum Materials Database"}, "ground_state": {"method": "r²SCAN", "program": "dft", "energy_above_hull_meV_per_atom": 77, "magnetic_order": "none"}, "notes_on_the_results": {"notes": ["The conductivity would be 19% higher without four-phonon scattering, and unchanged in the relaxation-time approximation.", "Our own correction for the longest sound waves, which phono3py's mesh samples poorly, gives 16% of the conductivity.", "The grains' walls are taken to scatter every phonon. The conductivity in grains includes 0.09 W/(m K) of tunnelling, which was calculated again with the walls' scattering added to the modes' widths. The values by axis within one grain include tunnelling.", "Tunnelling isn't calculated again for the mean values without four-phonon scattering and with one isotope of each element, but is held at 0.09 W/(m K).", "By the fitted force constants, the lowest optical mode at Γ is 45 cm⁻¹, with 41% of its kinetic energy on Cu, 26% on Te and 25% on Cd; and the lowest mode of the waves that double the cell, at the zone-boundary point q = (0, 1, 0), is 34 cm⁻¹, with 48% of its kinetic energy on Te and 48% on Cu. Under 40 cm⁻¹ the fit can be off by tens of cm⁻¹, and can hide a weak instability. A mode can be low because its atoms are heavy, so these shares needn't show which atom is held most loosely.", "A separate calculation of its harmonic spectrum, by frozen waves, found no imaginary mode at its own wavevectors."]}, "run_times": {"this_property": ["Drawing of randomly displaced supercells: 1 s on 4 vCPUs (AMD EPYC).", "r²SCAN single point, 98 runs: from 8 s (32 atoms, 12 k-points) to 19 s (40 atoms, 12 k-points) on 16 vCPUs (AMD EPYC), summing to 19 min.", "r²SCAN single point, 84 runs: from 12 s (24 atoms, 12 k-points) to 32 s (40 atoms, 6 k-points) on 4 vCPUs (AMD EPYC), summing to 29 min.", "r²SCAN DFPT permittivity and Born charges with their ground state (8 atoms, 200 k-points, further k-points of its own for the field's response): 69 s on 16 vCPUs (AMD EPYC).", "phono3py and FourPhonon, phonon Boltzmann transport with three-phonon scattering and randomly sampled four-phonon processes, after a fit of force constants to given forces (8 atoms, 1,260 three-phonon q-points): 3.8 min on 16 vCPUs (AMD EPYC).", "Together these used 8.4 vCPU-hours."]}}